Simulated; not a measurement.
{"material": "amorphous Hf₀.₉Ca₀.₁O₁.₉ on Si", "family": "amorphous insulators on silicon, germanium and other cubic channels", "design": {"channel": "Si", "host": "Hf", "guest": "Ca", "share": 0.1, "nitrogen": 0}, "what": "one cell of amorphous Hf₀.₉Ca₀.₁O₁.₉", "formula": "Ca3Hf31O65", "method": "Quenched from the melt with the learned potential PET-MAD, which also gave the vibrations, and relaxed with its cell in r²SCAN (our DFT code). The gap with vibrations is from one snapshot, so its difference from the gap at rest is noisy. A gap is at Γ. It passes over one filled level for every 20 anions, and up to as many empty ones that are spread over fewer than ten atoms. The optical permittivity is from r²SCAN in VASP.", "check_against_measurements": {"summary": "This method failed its check, against internal photoemission from one group on 12 channels and photoemission from seven groups on silicon. Between channels, a change in the insulator's conduction edge over the channel's valence edge was 0.68 eV off (root mean square), where 0.5 was allowed and predicting no change gives 0.70. A change of insulator was 0.69 eV off for electrons, against 0.64, and 0.87 for holes, against 0.92. Without silica, both were about twice as far off as predicting no change. Against internal photoemission, the conduction edges of insulators other than silica lay 0.5 eV too low on silicon, on average, and 0.5 eV too high on germanium. Barriers for holes were 0.7 eV too high on average, and Al₂O₃'s and HfO₂'s on silicon 0.9 to 2.3 eV too high. Nine of the alloy channels weren't compared, SiGe among them. The channel's gap, which the barrier for electrons subtracts, is unchecked, as are the density, the permittivity and the bonds.", "properties": {}}, "caveats": ["By our own rule, a cell is partly crystallised if its cations' strongest Bragg peak is over half a perfect crystal's. Glassy ones have 0.15 to 0.4 of it, and some lie between.", "The hybrid's gaps of these glasses can miss those of real films by about 2 eV either way. Silica's is 9.9 eV against a measured 8.9 (Afanas'ev and Stesmans, 2000)."], "quench_ps": 14.1, "partly_crystallised": false, "density_g_cm3": 8.757, "optical_permittivity_zz": 4.132, "gap_ev": {"r2scan": 4.69, "hse06": 5.815, "dielectric_dependent_pbe0": 6.504, "dielectric_dependent_pbe0_with_vibrations": 6.082}, "cations": {"Ca": {"anions_around": 6.0, "median_bond_angstrom": 2.398}, "Hf": {"anions_around": 6.484, "median_bond_angstrom": 2.104}}, "largest_force_left_ev_angstrom": 0.022, "structure_from_learned_potential": {"lattice_angstrom": [[10.838, 0.0, 0.0], [0.0, 10.838, 0.0], [0.0, 0.0, 10.838]], "sites_fractional": [["Ca", 0.6925, 0.4061, 0.6194], ["O", 0.7812, 0.7347, 0.2027], ["O", 0.6719, 0.2376, 0.9135], ["O", 0.6187, 0.6451, 0.6602], ["Hf", 0.2566, 0.5787, 0.2994], ["Hf", 0.2399, 0.3345, 0.0255], ["Hf", 0.0003, 0.4009, 0.4279], ["Hf", 0.9938, 0.6289, 0.6808], ["O", 0.352, 0.5561, 0.5675], ["O", 0.3452, 0.4597, 0.9438], ["O", 0.4825, 0.2401, 0.415], ["Hf", 0.8182, 0.6381, 0.3762], ["O", 0.8118, 0.016, 0.7481], ["O", 0.8852, 0.2921, 0.7694], ["O", 0.3914, 0.4439, 0.3061], ["Hf", 0.849, 0.909, 0.2149], ["Hf", 0.3564, 0.3716, 0.4985], ["O", 0.6695, 0.5417, 0.2735], ["Hf", 0.3984, 0.0706, 0.0342], ["O", 0.8274, 0.5339, 0.0485], ["O", 0.0808, 0.0553, 0.0028], ["O", 0.1819, 0.4703, 0.422], ["O", 0.8982, 0.5532, 0.8197], ["O", 0.4092, 0.6961, 0.3489], ["Hf", 0.3504, 0.1126, 0.3072], ["Hf", 0.673, 0.1818, 0.1052], ["O", 0.3236, 0.962, 0.1673], ["O", 0.4524, 0.342, 0.6786], ["Hf", 0.0642, 0.3037, 0.7214], ["Hf", 0.9909, 0.4715, 0.1343], ["Ca", 0.2542, 0.6428, 0.959], ["O", 0.8367, 0.2958, 0.0725], ["O", 0.1659, 0.7612, 0.2608], ["O", 0.5287, 0.5874, 0.9765], ["Hf", 0.1386, 0.9034, 0.1308], ["Hf", 0.8716, 0.1045, 0.5988], ["O", 0.1618, 0.6119, 0.7723], ["Hf", 0.9824, 0.1725, 0.1206], ["O", 0.9573, 0.8419, 0.0743], ["O", 0.9807, 0.8003, 0.8046], ["Hf", 0.2712, 0.6974, 0.6591], ["O", 0.5403, 0.7713, 0.1389], ["O", 0.4795, 0.9992, 0.3929], ["O", 0.4128, 0.2383, 0.9406], ["O", 0.267, 0.1895, 0.1371], ["Hf", 0.8131, 0.3905, 0.9068], ["Hf", 0.5097, 0.6416, 0.5056], ["O", 0.6468, 0.7493, 0.423], ["O", 0.8287, 0.4613, 0.455], ["O", 0.3934, 0.7385, 0.8122], ["O", 0.3217, 0.0734, 0.6206], ["O", 0.763, 0.9955, 0.4951], ["Hf", 0.1075, 0.9487, 0.8386], ["O", 0.1856, 0.8383, 0.9692], ["O", 0.6973, 0.2387, 0.2888], ["Hf", 0.658, 0.6328, 0.1069], ["Hf", 0.5698, 0.3854, 0.2992], ["O", 0.5816, 0.0315, 0.0017], ["O", 0.1983, 0.4845, 0.1504], ["O", 0.2204, 0.9895, 0.3977], ["O", 0.2276, 0.2883, 0.6187], ["O", 0.9194, 0.8121, 0.3625], ["O", 0.218, 0.8761, 0.7079], ["O", 0.825, 0.069, 0.1018], ["O", 0.9764, 0.557, 0.2996], ["O", 0.1991, 0.2854, 0.847], ["Hf", 0.4064, 0.931, 0.718], ["O", 0.0171, 0.0121, 0.2392], ["Hf", 0.5764, 0.6957, 0.8301], ["Ca", 0.7399, 0.8321, 0.6146], ["O", 0.0029, 0.2364, 0.5327], ["Hf", 0.5344, 0.842, 0.3017], ["O", 0.0513, 0.6078, 0.025], ["Hf", 0.6564, 0.0592, 0.8339], ["O", 0.4232, 0.8011, 0.5815], ["O", 0.5538, 0.4616, 0.4757], ["O", 0.724, 0.7304, 0.9438], ["Hf", 0.3514, 0.2116, 0.7509], ["O", 0.2453, 0.2286, 0.4027], ["O", 0.0707, 0.1073, 0.7217], ["Hf", 0.5188, 0.3993, 0.9322], ["O", 0.4959, 0.1529, 0.1824], ["O", 0.0022, 0.308, 0.2605], ["O", 0.5906, 0.88, 0.7782], ["O", 0.0138, 0.9895, 0.5232], ["O", 0.7251, 0.2121, 0.5533], ["O", 0.6622, 0.462, 0.829], ["O", 0.8656, 0.6808, 0.5583], ["Hf", 0.9122, 0.7027, 0.9546], ["O", 0.5853, 0.3752, 0.1032], ["O", 0.5149, 0.0968, 0.7328], ["Hf", 0.163, 0.1126, 0.5306], ["O", 0.1243, 0.7165, 0.54], ["O", 0.6777, 0.9734, 0.2691], ["Hf", 0.0881, 0.8514, 0.4197], ["O", 0.3182, 0.0254, 0.8673], ["O", 0.0519, 0.3295, 0.0194], ["Hf", 0.6384, 0.1107, 0.4131], ["O", 0.028, 0.4583, 0.6176]]}, "structure_after_r2scan": {"lattice_angstrom": [[10.842, 0.131, -0.164], [0.131, 10.639, 0.055], [-0.164, 0.055, 11.008]], "sites_fractional": [["Ca", 0.7083, 0.4162, 0.6197], ["O", 0.7862, 0.7326, 0.1963], ["O", 0.6682, 0.236, 0.9188], ["O", 0.6223, 0.6427, 0.6533], ["Hf", 0.2516, 0.5756, 0.3007], ["Hf", 0.2354, 0.329, 0.0272], ["Hf", 0.9991, 0.4017, 0.4249], ["Hf", 0.9932, 0.6359, 0.6798], ["O", 0.3524, 0.5606, 0.5511], ["O", 0.3462, 0.4578, 0.9676], ["O", 0.4842, 0.2414, 0.4143], ["Hf", 0.8135, 0.6438, 0.3742], ["O", 0.806, 0.017, 0.7472], ["O", 0.8827, 0.2952, 0.7682], ["O", 0.3912, 0.4459, 0.3089], ["Hf", 0.8457, 0.9076, 0.2104], ["Hf", 0.3579, 0.3705, 0.5024], ["O", 0.6669, 0.5459, 0.2705], ["Hf", 0.4, 0.0618, 0.0399], ["O", 0.8324, 0.5331, 0.0439], ["O", 0.0782, 0.0537, 0.0034], ["O", 0.1786, 0.4703, 0.4233], ["O", 0.9002, 0.5556, 0.8157], ["O", 0.4042, 0.7015, 0.3407], ["Hf", 0.352, 0.1161, 0.3106], ["Hf", 0.6725, 0.1736, 0.1151], ["O", 0.347, 0.9486, 0.1836], ["O", 0.4453, 0.3433, 0.6804], ["Hf", 0.061, 0.3105, 0.7188], ["Hf", 0.9949, 0.4726, 0.1374], ["Ca", 0.2576, 0.6433, 0.9454], ["O", 0.8322, 0.2915, 0.075], ["O", 0.1622, 0.7603, 0.263], ["O", 0.53, 0.5868, 0.9753], ["Hf", 0.1356, 0.898, 0.1309], ["Hf", 0.8718, 0.1045, 0.6024], ["O", 0.1685, 0.6026, 0.7615], ["Hf", 0.9815, 0.1709, 0.1206], ["O", 0.9631, 0.8369, 0.0763], ["O", 0.99, 0.8012, 0.8087], ["Hf", 0.2715, 0.6951, 0.6519], ["O", 0.5471, 0.7755, 0.1314], ["O", 0.4855, 0.0012, 0.3963], ["O", 0.408, 0.2343, 0.9461], ["O", 0.259, 0.1763, 0.1384], ["Hf", 0.8136, 0.3864, 0.9098], ["Hf", 0.5111, 0.6479, 0.4998], ["O", 0.6392, 0.7553, 0.4134], ["O", 0.8271, 0.4647, 0.4486], ["O", 0.3996, 0.7275, 0.8039], ["O", 0.3209, 0.0734, 0.6264], ["O", 0.7693, 0.9941, 0.4945], ["Hf", 0.1169, 0.953, 0.8409], ["O", 0.1989, 0.8407, 0.9771], ["O", 0.6991, 0.2401, 0.291], ["Hf", 0.6613, 0.6318, 0.1036], ["Hf", 0.571, 0.3892, 0.3032], ["O", 0.5795, 0.0263, 0.0064], ["O", 0.1924, 0.472, 0.1599], ["O", 0.2215, 0.9925, 0.3985], ["O", 0.2231, 0.2906, 0.6204], ["O", 0.9142, 0.8162, 0.3627], ["O", 0.2207, 0.8727, 0.713], ["O", 0.8278, 0.0628, 0.0913], ["O", 0.9729, 0.559, 0.2983], ["O", 0.1959, 0.295, 0.8475], ["Hf", 0.4075, 0.9265, 0.7224], ["O", 0.0169, 0.0075, 0.2408], ["Hf", 0.5841, 0.682, 0.8257], ["Ca", 0.7278, 0.834, 0.611], ["O", 1.0, 0.2385, 0.5338], ["Hf", 0.5087, 0.8461, 0.2856], ["O", 0.0574, 0.6039, 0.0206], ["Hf", 0.6568, 0.054, 0.8424], ["O", 0.4213, 0.8035, 0.5803], ["O", 0.56, 0.4639, 0.4762], ["O", 0.7263, 0.7303, 0.9413], ["Hf", 0.3477, 0.213, 0.7553], ["O", 0.2473, 0.2319, 0.4076], ["O", 0.0714, 0.1094, 0.7234], ["Hf", 0.5192, 0.3949, 0.9412], ["O", 0.4906, 0.1573, 0.1816], ["O", 0.0023, 0.3056, 0.2605], ["O", 0.5919, 0.8741, 0.7802], ["O", 0.0171, 0.9926, 0.5241], ["O", 0.727, 0.2161, 0.5508], ["O", 0.6592, 0.4656, 0.8331], ["O", 0.8615, 0.6854, 0.5571], ["Hf", 0.9155, 0.7021, 0.9505], ["O", 0.587, 0.3741, 0.1081], ["O", 0.5129, 0.0966, 0.7439], ["Hf", 0.1641, 0.1152, 0.531], ["O", 0.12, 0.7241, 0.5396], ["O", 0.6786, 0.9882, 0.2582], ["Hf", 0.0839, 0.859, 0.4151], ["O", 0.3161, 0.0243, 0.8699], ["O", 0.0454, 0.3279, 0.0194], ["Hf", 0.6421, 0.1096, 0.4119], ["O", 0.0203, 0.4639, 0.6119]]}, "run_times": ["r²SCAN and HSE06 on the channel's crystal in our DFT code (8 atoms): 26 s on 16 vCPUs (Intel Xeon).", "melt, quench and vibrations of the glass with PET-MAD, 6 runs (99 atoms): 1,165 to 2,119 s each on 4 vCPUs (AMD EPYC, Intel Xeon).", "r²SCAN relaxation of the glass in our DFT code, 6 runs (99 atoms): 106 to 568 s each on 16 vCPUs (AMD EPYC, Intel Xeon).", "levels of the glass in our DFT code, once with HSE06 and twice with dielectric-dependent PBE0, 6 runs (99 atoms): 459 to 1,024 s each on 16 vCPUs (AMD EPYC, Intel Xeon).", "melt and quench of the insulator on the channel with PET-MAD, 10 runs (217 atoms): 577 to 1,484 s each on 16 vCPUs (AMD EPYC, Intel Xeon).", "r²SCAN relaxation of the stack in our DFT code, 10 runs (217 atoms): 171 to 624 s each on 16 vCPUs (AMD EPYC, Intel Xeon)."]}